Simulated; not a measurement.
{"formula": "KHgCrF6", "space_group": "P-31c", "property": "altermagnetism and spin splitting", "method": {"name": "r²SCAN+U (U = 1 eV on Cr)", "program": "dft", "known_error": "Its classing of a given order agreed with a second analysis for all 137 antiferromagnets in our tests, so it is as sure as the calculated order and structure."}, "notes": ["These values belong to the calculated collinear order, which may well not be the real one, and another order would have others.", "The values leave out spin–orbit coupling.", "The remaining notes are on the crystal's structure and ground state.", "In our tests on five chlorides and bromides, the gap in r²SCAN with a U was up to 1.5 eV too narrow. We have tested no fluoride, whose gap may be several eV too narrow.", "r²SCAN+U can choose the wrong magnetic order, or give one to a crystal that really has none."], "values": {"is_altermagnet": false, "largest_spin_moment_within_a_sphere_μB": 2.41}, "structure": {"cell": {"a": 5.745, "c": 10.56}, "sites": [["K", "2b", 0, 0, 0], ["Hg", "2c", "1/3", "2/3", 0.25], ["Cr", "2d", "2/3", "1/3", 0.25], ["F", "12i", 0.0514, 0.396, 0.6485]], "relaxed_in": "r²SCAN+U (U = 1 eV on Cr)", "starting_structure": "a calculated one from the Alexandria database"}, "ground_state": {"method": "r²SCAN+U", "program": "dft", "energy_above_hull_meV_per_atom": 22, "magnetic_order": "antiferromagnetic"}, "notes_on_the_results": {"notes": ["In the calculated order, spins are opposed in 2/3 of the Cr–Cr pairs at 5.74 Å and in 1/3 at 6.24 Å. The real crystal's pattern can be another.", "It isn't an altermagnet, since a translation takes one spin's atoms to the other's, which makes the two spins' bands the same at every k-point. None of the orders that were searched is one."]}}